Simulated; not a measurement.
{"property": "adsorption energy beyond DFT", "adsorbate": "SiMe3Cl", "adsorbate_name": "chlorotrimethylsilane", "adsorbate_formula": "C3H9ClSi", "surface": "α-cristobalite SiO₂(101) with 4.9 single silanols per nm²", "series": ["Adsorption of trimethylsilyl compounds, Me3SiX, on α-cristobalite SiO₂(101) with 4.9 single silanols per nm², changing the group X", "Adsorption of the methylchlorosilanes on α-cristobalite SiO₂(101) with 4.9 single silanols per nm², changing the number of Cl", "Adsorption of SiMe3Cl on hydroxylated crystalline oxides, changing the oxide", "Adsorption of SiMe3Cl on hydroxylated SiO₂, changing its form and face", "Adsorption of SiMe3Cl on the metals, nitrides and oxides that meet in selective deposition, changing the surface", "Adsorption of SiMe3Cl on α-cristobalite SiO₂(101), changing how the surface is ended"], "definition": "The energy of the slab with one adsorbate, less those of the relaxed clean slab and the free adsorbate, so that a negative one means binding. It has no zero-point, thermal or spin–orbit term.", "slab": "The slab was cut from the bulk crystal, with two sheets of tetrahedra. Its lowest layers are held at the bulk's places, and their cut bonds are capped with H. Its top was annealed with the learned potential PET-MAD-S 1.6, and r²SCAN+rVV10 then chose among several forms. Its cell has 64 O, 32 Si and 16 H, and one adsorbate on one side, which is 0.61 per nm².", "structures": "A value beyond DFT is from single points on r²SCAN+rVV10's lattice and structures, and not at its own minimum. The structure with the adsorbate is the lowest found in which it stays whole, from poses that learned potentials proposed. No atom of it is within bonding distance of the surface. It accepts 2 hydrogen bonds.", "methods": {"RPA": "Exact exchange and the RPA's correlation on PBEsol's orbitals, with PAW, cutoffs of 570 eV for the orbitals and 200 eV for the response, and the DFT code's own corrections for that cutoff and for the mesh. It takes the whole slab, without spin, in a cell 24 Å high, with the Γ point, and the free adsorbate in a box. rSE adds renormalised single excitations.", "CCSD(T)-corrected": "The slab's value in RPA+rSE, plus CCSD(T)'s less RPA+rSE's on the slab's atoms that lie round the adsorbate, which are cut alike from the clean slab. With H on their 16 cut bonds they make a cluster of 3 separate pieces, H12O9Si5 and 2 × H4OSi. CCSD(T) is MP2, extrapolated from triple- and quadruple-zeta sets with half of the counterpoise correction, plus its difference from MP2 in the smaller set, with frozen cores, frozen natural orbitals and a tolerance of 1 meV. The sets are correlation-consistent, with diffuse functions on Cl and O. The cluster's RPA is extrapolated like its MP2, and its functionals take the larger set.", "the functionals": "Plane-wave PAW DFT, with a dipole correction and Gaussian smearing of 0.01 eV, extrapolated to none. r²SCAN+rVV10 relaxed the slabs at a cutoff of 570 eV with the Γ point. rev-vdW-DF2, RPBE-D3, HSE06-D3 and ωB97M-V are self-consistent single points on those structures, at 510 eV (570 for ωB97M-V). D3 is the dftd3 library's, with zero damping for RPBE and Becke–Johnson damping for HSE06. The free adsorbate is in a box, at Γ, relaxed from a conformer that the learned potential OrbMol chose. The DFT code's cutoffs are the middle of a smooth edge, and its single points have its search for lower electronic states. The slab's runs have no spin, and that with the adsorbate was tested for a magnetic state."}, "known_errors": {"beyond DFT": "This sort of face and adsorbate is unchecked against measurements. Against 14 measured energies of small molecules on hydroxylated silica, CCSD(T)-corrected erred by 0.43 eV (79%) on average, nearly all by binding too strongly, which missed our marks; r²SCAN+rVV10 erred by 0.51 eV (95%) in the same cases. All but one set a powder against the best site of one patch of glass, which is a hollow or a strained Si. In tests of convergence alone, a finer mesh or a higher response cutoff moved the RPA by 0.01 eV (1%) on average. A larger cluster moved the corrected value by 0.01 eV (1%). It also keeps the difference between RPA+rSE in plane waves and in Gaussians, which was 0.02 eV (2%) on average and 0.09 eV at most.", "the functionals": "Against 14 measured energies of small molecules on hydroxylated silica, r²SCAN+rVV10 failed our check. It missed them by 0.51 eV on average (95% of their mean), mostly binding too strongly, and changes between like cases by 0.30 eV (326%). The other methods' errors in the energies were 83% in rev-vdW-DF2, 78% in RPBE-D3, 101% in HSE06-D3 and 93% in ωB97M-V. All but one of those cases set a powder against the best site of a small patch of glass, which has deep hollows and strained Si. They leave out additions across a Si–O bond, by a rule made after the first results. On quartz, the one crystal, r²SCAN+rVV10's error was 5%. None of those adsorbates had Cl or Si. In 76 adsorptions of molecules on silicon and, less often, its oxide and nitride, mostly weak ones, the mean differences from our values corrected to CCSD(T) were 8% (0.05 eV) for r²SCAN+rVV10, 10% for rev-vdW-DF2, 12% for ωB97M-V, 15% for RPBE-D3 and 17% for HSE06-D3. In 70 random cases, two searches that were at least as thorough as this one differed by over 0.05 eV in five (by up to 1.2 eV, or about 50%), and in a sixth only one of them found a minimum with the molecule whole. So a lower structure is missed in a few per cent or more. In 25 cases, 1.3 to 2 times the area moved the energy by 0.02 eV on average (1%), and 0.19 at most. In 27 cases on nine crystalline faces, a slab half as thick again moved it by 0.01 eV on average (1%) and 0.08 at most, but on rutile TiO₂(110) the thickness moved it by up to 0.3 eV (12%)."}, "doubts": ["Some of these results are doubtful; see the notes after them."], "adsorption_energy_eV": {"CCSD(T)-corrected": -0.47, "RPA+rSE": -0.51, "RPA": -0.45, "r²SCAN+rVV10": -0.57, "rev-vdW-DF2": -0.52, "RPBE-D3": -0.49, "HSE06-D3": -0.66, "ωB97M-V": -0.59}, "agreement": "All the methods agree on the sign.", "by_how_much_each_binds_more_than_that_CCSD(T)_value_percent": {"RPA+rSE": 9, "RPA": -4, "r²SCAN+rVV10": 21, "rev-vdW-DF2": 11, "RPBE-D3": 4, "HSE06-D3": 40, "ωB97M-V": 26}, "parts_of_RPA+rSE_eV": {"without_correlation": 0.1, "RPA_correlation": -0.55, "single_excitations": -0.06}, "the_cluster": {"adsorption_energy_on_it_alone_eV": {"r²SCAN+rVV10": -0.44, "ωB97M-V": -0.45, "Hartree–Fock": 0.2, "MP2": -0.4, "RPA": -0.32, "RPA+rSE": -0.43, "CCSD(T)": -0.39}, "the_slab's_CCSD(T)_value_with_r²SCAN+rVV10_in_place_of_RPA+rSE_eV": -0.52, "whole_counterpoise_correction_of_extrapolated_MP2_eV": 0.014, "largest_T1_diagnostic": 0.012, "structure": {"about": "In Å, with z along the outward normal. The cluster's last 16 H are its caps.", "adsorbate": ["Si 0.00 0.00 0.00", "C -1.61 0.49 -0.78", "H -2.37 -0.27 -0.57", "H -1.97 1.44 -0.37", "H -1.53 0.59 -1.86", "C -0.10 0.05 1.85", "H -0.80 -0.71 2.21", "H 0.88 -0.15 2.31", "H -0.45 1.02 2.21", "C 0.74 -1.58 -0.61", "H 1.68 -1.79 -0.09", "H 0.05 -2.41 -0.42", "H 0.94 -1.56 -1.68", "Cl 1.39 1.53 -0.53"], "cluster": ["Si -3.39 2.87 -4.56", "Si 0.35 -0.27 -4.54", "O -1.91 2.23 -4.42", "O 1.81 -0.90 -4.32", "O 0.47 1.29 -4.10", "Si 3.36 -0.54 -4.01", "Si -0.39 2.66 -4.07", "O -3.30 -1.22 -4.02", "O 0.46 -4.36 -4.03", "Si 3.47 4.32 -3.64", "Si 1.76 -5.24 -3.65", "Si -1.96 -2.05 -3.63", "O -4.39 2.08 -3.56", "O -0.70 -1.05 -3.59", "O 3.64 0.00 -2.50", "O -0.28 3.39 -2.62", "H 3.05 0.65 -2.10", "H 0.19 2.90 -1.92", "O 3.32 3.58 -2.20", "O -2.10 -2.67 -2.14", "H 3.63 4.04 -1.42", "H -2.85 -3.24 -1.98", "H -3.88 2.71 -5.95", "H -3.26 4.31 -4.19", "H -0.11 -0.44 -5.94", "H 3.85 0.45 -5.00", "H 4.14 -1.80 -4.13", "H 0.12 3.62 -5.08", "H -3.99 -1.21 -4.69", "H -0.24 -4.38 -4.68", "H 3.64 3.26 -4.66", "H 2.23 5.06 -3.98", "H 4.61 5.26 -3.59", "H 1.97 -6.28 -4.70", "H 2.94 -4.34 -3.58", "H 1.46 -5.90 -2.36", "H -1.78 -3.11 -4.66", "H -5.16 1.51 -3.61"]}}, "notes_on_the_results": {"doubts": ["CCSD(T)'s value moves by 0.05 eV if r²SCAN+rVV10 takes RPA+rSE's place, so it is less sure than usual."]}, "run_times": ["r²SCAN+rVV10 and ωB97M-V on capped clusters or the free adsorbate, in a quadruple-zeta basis, in the DFT code (52 atoms): 13 s on one H200.", "r²SCAN+rVV10 and ωB97M-V on capped clusters or the free adsorbate, in a quadruple-zeta basis, in the DFT code (14 atoms): 4 s on 16 vCPUs (AMD EPYC).", "MP2 on capped clusters or the adsorbate, in triple- and quadruple-zeta bases, in the DFT code (52 atoms): 120 s on one H200.", "MP2 on capped clusters or the adsorbate, in triple- and quadruple-zeta bases, in the DFT code (14 atoms): 9 s on 16 vCPUs (AMD EPYC).", "the RPA on PBEsol's orbitals, for capped clusters or the adsorbate, in triple- and quadruple-zeta bases, in the DFT code (52 atoms): 112 s on one H200.", "the RPA on PBEsol's orbitals, for capped clusters or the adsorbate, in triple- and quadruple-zeta bases, in the DFT code (14 atoms): 10 s on 16 vCPUs (AMD EPYC).", "CCSD(T) on capped clusters or the free adsorbate, in a triple-zeta basis, in the DFT code (52 atoms): 39 s on one H200.", "CCSD(T) on capped clusters or the free adsorbate, in a triple-zeta basis, in the DFT code (14 atoms): 19 s on 16 vCPUs (AMD EPYC).", "the RPA on PBEsol's orbitals, in the DFT code, 2 runs (112 to 126 atoms): 92 to 93 s each on one H200.", "the RPA on PBEsol's orbitals, for the free adsorbate, in the DFT code (14 atoms): 30 s on one H200."]}